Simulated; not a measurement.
{"formula": "Sc4Al3Si", "space_group": "Pmm2", "property": "optical response and colour of a metal", "method": {"name": "r²SCAN", "program": "dft", "known_error": "In our tests on 21 metals, its reflectance near 633 nm missed the measured one by 4 percentage points in the median, but by 19 to 28 in copper, TiN and AuAl₂, and in an earlier test by 38 in VN."}, "notes": ["The spectrum is that of independent particles, without local fields or spin–orbit coupling. The free electrons' damping isn't calculated, but taken as 0.1 eV. The transitions between bands are smeared by 0.1 eV, and their lifetimes, which would smooth peaks and dips, are left out.", "A reflectance is a flat surface's at normal incidence, and the colour is that of its mirror reflection in daylight. They and ε are means over polarisations. The film is free-standing and has that mean ε, and the sunlight is AM1.5G. The sphere is far smaller than the wavelength, and a value for a range is a mean over photon energy.", "The lowest plasmon is taken as the first energy at which ε₁ rises through zero with an ε₂ under 2, or under 5 if that zero is sharp. The strongest peak of energy loss can lie far higher. Over 8 eV ε₁ often grazes zero, so the plasmon can be many eV wide, and another zero could have counted. Its energy hasn't been tested against measurement."], "values": {"unscreened_plasma_energy_of_free_electrons_eV": 3.19, "least_unscreened_plasma_energy_over_polarisations_eV": 2.47, "polarisation_of_plasmon_and_onset": "along a", "lowest_plasmon_eV": 14.41, "interband_onset_eV": null, "reflectance_percent": {"450 nm": 44, "550 nm": 44, "633 nm": 48, "650 nm": 48}, "permittivity_at_633_nm": {"ε1": 0.29, "ε2": 13}, "interband_ε2": {"0.5 eV": 55, "0.75 eV": 35, "1 eV": 21, "1.25 eV": 17, "1.5 eV": 17, "2 eV": 12, "3 eV": 9.1, "5 eV": 10}, "colour_CIELAB": {"L*": 73, "a*": 1, "b*": 1, "C*": 1}, "sunlight_absorbed_by_an_opaque_piece_percent": 48, "daylight_through_a_10_nm_film_percent": 34, "width_of_hyperbolic_range_eV": 0.0, "absorption_of_a_small_sphere_in_water_um2_per_um3": {"400 to 700 nm": 21, "700 to 1350 nm": 7.7}, "mean_interband_ε2_from_800_to_2500_nm": 27}, "structure": {"cell": {"a": 3.869, "b": 4.087, "c": 10.331}, "sites": [["Sc", "1a", 0, 0, 0], ["Sc", "1b", 0, 0.5, 0.4961], ["Sc", "1c", 0.5, 0, 0.2704], ["Sc", "1d", 0.5, 0.5, 0.7823], ["Al", "1a", 0, 0, 0.7198], ["Al", "1b", 0, 0.5, 0.2117], ["Al", "1c", 0.5, 0, 0.5563], ["Si", "1d", 0.5, 0.5, 0.0573]], "relaxed_in": "r²SCAN", "starting_structure": "a guess, made by putting other elements into a known structure and scaling its cell"}, "ground_state": {"method": "r²SCAN", "program": "dft", "energy_above_hull_meV_per_atom": 96, "magnetic_order": "none"}, "notes_on_the_results": {"notes": ["The free electrons' plasma energy is 3.19 eV (4.2 along a, 2.5 along b and 2.7 along c). The plasmon is given for light polarised along a, where the crystal conducts best. That polarisation's ε₁ first rises through zero at 1.80 eV, but with an ε₂ of 11 that is too damped to count as a plasmon. The lowest zero that is sharp, or has little loss, is the plasmon at 14.41 eV.", "Up to 8 eV, the mean ε₂ of the transitions between bands has a local peak of 13 at 5.6 eV. For light polarised along a, the ε₂ of the transitions between bands is already over 1 at 0.3 eV, the lowest energy that is looked at, so no onset is given. A clear window, in which it stays under 1 just above the plasmon, is looked for only where the plasmon lies under 5 eV.", "At 633 nm, by axis, ε is 2.0 + 12i along a, 4.1 + 14i along b and −5.2 + 12i along c. Depending on the polarisation, it reflects 43% along a, 44% along b and 56% along c, a contrast of 13 points.", "Between 0.5 and 5 eV, a small sphere of it in water absorbs with its most prominent peak at 3.44 eV, where its cross-section for each volume is 36 μm² per μm³ and ε is 0.05 + 8.4i for the polarisation that absorbs most. The sphere's plasmon needs ε₁ near −3.5 and a small ε₂.", "From 1.15 eV to 2.22 eV, ε₁ is negative for one polarisation and positive for another, and that is the widest of several such stretches. But to count as hyperbolic it has to be larger in size than ε₂ in both, and no such range is 0.05 eV wide. Within that stretch it comes nearest at 1.45 eV, where ε is −4.8 + 15i along a, 4.6 + 14i along b and 0.85 + 24i along c."]}, "run_times": {"this_property": ["r²SCAN single point with independent-particle optics (8 atoms, 336 k-points, 168-point k-mesh for the optics, 99 bands, k·p interpolation between the k-points): 69 s on 4 vCPUs (AMD EPYC)."]}}